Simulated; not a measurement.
{"formula": "TlCu2(SeO3)2", "space_group": "P-1", "property": "magnetic ground state among collinear orders", "method": {"name": "r²SCAN", "program": "dft", "known_error": "On oxides and halides that come out as metals without a U in our tests, it told rightly whether a magnet has a net moment or is an antiferromagnet in 25 of 44, and gave moments to 32 of 38 that have no magnetic order. Its competing phases and elements may have used any of our builds. Put on one zero, their energies agreed within 0.13 meV per atom in nine of ten, but about one magnetic run in fifty ended in another state."}, "notes": ["The moments are spins alone, and a site's is that within a sphere whose radius is about 0.4 of its atom's shortest bond.", "A label such as O1 counts that element's sites, in the structure's order.", "The values with spin–orbit coupling rest on a further run, with no atom moved and the spins started along c. All the others leave it out.", "r²SCAN binds monovalent Cu in oxides too weakly against divalent Cu and the metal, by about 0.1 eV for each Cu atom in our test against measurement. So it makes Cu₂O unstable against CuO and Cu, though the real one is stable.", "Without a U, r²SCAN can turn an insulating oxide or halide with moments into a metal.", "r²SCAN can give a metal moments that are too large, or that the real one lacks, and can choose the wrong order."], "caution": "Some of these results are doubtful; see the notes after them.", "structure": {"cell": {"a": 6.948, "b": 6.2, "c": 6.079, "alpha": 74.99, "beta": 56.67, "gamma": 65.58}, "sites": [["Tl", "1a", 0, 0, 0], ["Cu", "2i", 0.4351, 0.7451, 0.3489], ["Se", "2i", 0.3217, 0.3178, 0.2655], ["O", "2i", 0.2642, 0.0757, 0.4591], ["O", "2i", 0.4497, 0.4014, 0.3948], ["O", "2i", 0.4235, 0.7969, 1.0217]], "relaxed_in": "r²SCAN", "starting_structure": "a calculated one from the Alexandria database"}, "values": {"magnetic_order": "ferromagnetic", "kind_of_order_is_decided_in_this_method": false, "net_moment_μB_per_formula_unit": 1.0, "magnetisation_T": 0.059, "site_moments_μB": {"Cu": 0.37, "O1": 0.03, "O2": 0.07}, "spin_polarisation_at_fermi_level_percent": -100, "whole_band_gap_of_the_insulating_spin_eV": 1.87, "with_spin_orbit": {"sizes_of_spin_moments_μB": {"Cu": 0.37}, "net_spin_moment_μB_per_formula_unit": 1.0}, "without_it_on_the_same_k_points": {"sizes_of_spin_moments_μB": {"Cu": 0.37}, "net_spin_moment_μB_per_formula_unit": 1.0}, "list_of_orders": [{"order": "parallel spins", "energy_meV_per_magnetic_atom": 0}, {"order": "spins opposed in none of the Cu–Cu pairs at 3.09 Å, none at 4.67 Å and all at 4.95 Å", "energy_meV_per_magnetic_atom": 0.9}, {"order": "spins opposed in all of the Cu–Cu pairs at 3.09 Å, all at 4.67 Å and none at 4.95 Å", "energy_meV_per_magnetic_atom": 4.1}, {"order": "spins opposed in all of the Cu–Cu pairs at 3.09 Å, all at 4.67 Å and all at 4.95 Å", "energy_meV_per_magnetic_atom": 7.9}]}, "ground_state": {"method": "r²SCAN", "program": "dft", "energy_above_hull_meV_per_atom": 73}, "notes_on_the_results": {"notes": ["By their coarse meshes of k-points, the list's energies can be several meV off.", "The polarisation is averaged over about 0.1 eV, and is negative since it favours the minority spin.", "The crystal's relaxation moved far from the starting structure.", "Started from a learned potential's guess instead, DFT relaxes the crystal into another form, with space group P-1 and 16.22 Å³ per atom, which is 15 meV per atom lower, and which the energy above the hull doesn't count. That form is ferromagnetic, with moments of up to 0.44 μB within atomic spheres.", "The magnetic order is undecided, since the lowest states are too close to rank with confidence. One of them has opposed spins and no net moment, and the values are for another.", "This is the lowest state found from 29 collinear starts. The list's distances and energies, per Cu, are from rougher runs with fewer k-points, on one structure from earlier in the search, far from the final one. With the two compared states relaxed and with the full k-points, the best other state lies 0.3 meV per Cu higher. The list leaves out further states, from +10.7 up.", "It is a half-metal, with its gap in the majority spin."]}}